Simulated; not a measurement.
{"formula": "C14H16N8O4Pt", "space_group": "P-1", "property": "refractive index and optical absorption", "method": {"name": "r²SCAN+rVV10 by independent particles, moved to HSE06's gap, without excitons, local fields, phonons or spin–orbit coupling", "program": "dft", "known_error": "In our tests on three crystals of molecules or rare-gas atoms the refractive index was 6 to 9% too high, partly because their relaxed cells are denser than the measured ones."}, "notes": ["If p, d or f levels of Pt form a band edge, spin–orbit coupling mixes them, which can brighten a weak or forbidden transition, though not one that parity forbids, and can shrink the spread between polarisations.", "If this gap lies between the filled and the empty d levels of Pt, excitations within that shell can absorb light far below it.", "The onsets rest on HSE06's gap, which is too narrow in such crystals, and leave out excitons, which lower a real edge and so take back much of that error, or reverse it. In our two tests, that gap lay 0.3 and 0.4 eV above the measured edge of absorption.", "Coordinates of k are in the reciprocal axes of the conventional cell.", "The remaining notes are on the crystal's structure and ground state.", "r²SCAN makes azides too stable beside N₂. So an azide can seem stable though the real one would release energy by giving off N₂.", "In a crystal of molecules, the gap in r²SCAN+rVV10 was typically 35 to 45% narrower than by G₀W₀ in our tests."], "structure": {"cell": {"a": 6.967, "b": 7.983, "c": 8.517, "alpha": 91.41, "beta": 112.32, "gamma": 101.31}, "sites": [["Pt", "1a", 0, 0, 0], ["C", "2i", 0.0172, 0.7001, 0.1918], ["C", "2i", 0.0507, 0.4337, 0.7281], ["C", "2i", 0.2587, 0.4664, 0.7397], ["C", "2i", 0.3183, 0.2161, 0.3102], ["C", "2i", 0.3179, 0.2356, 0.912], ["C", "2i", 0.3948, 0.367, 0.8348], ["C", "2i", 0.475, 0.2191, 0.4907], ["O", "2i", 0.2419, 0.0587, 0.232], ["O", "2i", 0.2709, 0.346, 0.2477], ["N", "2i", 0.1144, 0.2025, 0.896], ["N", "2i", 0.1349, 0.8426, 0.6447], ["N", "2i", 0.1549, 0.8543, 0.7849], ["N", "2i", 0.1852, 0.8616, 0.9348], ["H", "2i", 0.0597, 0.4893, 0.3399], ["H", "2i", 0.1772, 0.7327, 0.1964], ["H", "2i", 0.3159, 0.5694, 0.6772], ["H", "2i", 0.3956, 0.1422, 0.5621], ["H", "2i", 0.4166, 0.1537, 0.9869], ["H", "2i", 0.3953, 0.8387, 0.5085], ["H", "2i", 0.4401, 0.6074, 0.149], ["H", "2i", 0.4633, 0.6488, 0.4492]], "relaxed_in": "r²SCAN+rVV10", "starting_structure": "a measured one from the Crystallography Open Database"}, "values": {"refractive_index_at_long_wavelengths": 1.84, "electronic_permittivity": 3.4, "refractive_index_at_589_nm": 1.91, "refractive_index_at_589_nm_by_polarisation": {"at 53° from b": 1.78, "at 37° from b": 1.84, "at 8° from c": 2.08}, "birefringence_at_long_wavelengths": 0.25, "birefringence_at_589_nm": 0.3, "abbe_number": 18, "onset_of_direct_absorption_at_1_per_μm_eV": 3.81, "onset_above_band_gap_eV": 0.42, "onset_of_direct_absorption_at_10_per_μm_eV": 4.33, "direct_absorption_at_589_nm_per_μm": 0, "efficiency_of_an_ideal_solar_cell_0.5_μm_thick_by_direct_absorption_percent": 0.4}, "ground_state": {"method": "r²SCAN+rVV10", "program": "dft", "energy_above_hull_meV_per_atom": 305, "magnetic_order": "none"}, "notes_on_the_results": {"notes": ["Every transition is moved up by 1.00 eV, which makes the least direct gap 3.38 eV, as in HSE06. That is also its band gap.", "The transition across r²SCAN+rVV10's least direct gap, at the zone-boundary point k = (0.5, 0, 0), is forbidden or nearly so: its Kane energy 2|p|²/m is under 0.01 eV. The first transition at that point whose mean Kane energy is 1 eV or more lies 0.97 eV higher.", "Direct absorption that is under 1 per μm, but can still matter in a thick piece, begins at the least direct gap of 3.38 eV.", "Some polarisation reaches 1 per μm at 3.78 eV, and at 4.58 eV all of them do, a spread of 0.80 eV. The first polarisation lies at 38° from b and the last at 24° from b, 52° apart. In between, the strongest absorption falls back to 1.6 per μm, at 4.14 eV.", "Up to 10 eV, the mean ε₂, smoothed by 0.1 eV, has 5 peaks, of which the lowest in energy and the most prominent are 6.8 at 4.4 eV, 4.7 at 6.1 eV, 4.7 at 6.9 eV and 2.4 at 7.9 eV."]}, "run_times": {"this_property": ["HSE06 single point with band energies (43 atoms, 24 k-points, bands at 4 k-points): 39 s on 32 vCPUs (Intel Xeon).", "r²SCAN+rVV10 single point with independent-particle optics (43 atoms, 48 k-points, 186 bands, k·p interpolation between the k-points): 64 s on 16 vCPUs (Intel Xeon).", "r²SCAN+rVV10 single point with independent-particle optics (43 atoms, 48 k-points, 1 k-point for the optics, 61 empty bands): 18 s on 16 vCPUs (AMD EPYC).", "Together these used 43 vCPU-minutes."]}}